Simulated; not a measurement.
{"formula": "Ge5Si11", "space_group": "P1", "property": "self-trapping of a carrier as a small polaron", "of": {"carrier": "electron"}, "method": {"name": "r²SCAN supercell at one k-point, searched from several distortions in PBEsol, with the carrier's self-interaction avoided by taking its energy from an orbital of the distorted, neutral cell and its forces from a run with a twentieth of it", "program": "VASP 6.6.1, with our DFT code for the permittivities", "known_error": "In 34 cases in oxides and halides, of which only three were free holes, it agreed with measurement on whether a carrier traps itself."}, "notes": ["A starting distortion around a single atom was calculated for Si, and for no other element.", "Only a few of the crystal's bonds and sites were distorted, so a trap elsewhere isn't ruled out."], "values": {"trapping_energy_eV": 0.0}, "structure": {"cell": {"a": 6.746, "b": 10.303, "c": 10.304, "alpha": 81.78, "beta": 83.73, "gamma": 70.9}, "sites": [["Ge", "1a", 0, 0, 0], ["Ge", "1a", 0.0012, 0.2508, 0.2502], ["Ge", "1a", 0.0026, 0.8747, 0.3741], ["Ge", "1a", 0.3693, 0.6746, 0.7389], ["Ge", "1a", 0.3714, 0.4253, 0.4812], ["Ge", "1a", 0.3719, 0.0438, 0.6136], ["Ge", "1a", 0.4946, 0.4347, 0.6924], ["Ge", "1a", 0.5025, 0.1852, 0.4356], ["Ge", "1a", 0.8723, 0.7317, 0.5513], ["Ge", "1a", 0.8784, 0.3564, 0.674], ["Si", "1a", 0.0007, 0.6251, 0.1264], ["Si", "1a", 0.0001, 0.375, 0.8794], ["Si", "1a", 0.3711, 0.2931, 0.8656], ["Si", "1a", 0.3738, 0.547, 0.1103], ["Si", "1a", 0.3793, 0.17, 0.2312], ["Si", "1a", 0.3799, 0.7965, 0.3584], ["Si", "1a", 0.379, 0.9192, 0.9876], ["Si", "1a", 0.4967, 0.8105, 0.562], ["Si", "1a", 0.4994, 0.3132, 0.0637], ["Si", "1a", 0.4984, 0.0608, 0.8182], ["Si", "1a", 0.5018, 0.9369, 0.188], ["Si", "1a", 0.502, 0.5654, 0.3093], ["Si", "1a", 0.5016, 0.6868, 0.9424], ["Si", "1a", 0.8707, 0.2367, 0.0467], ["Si", "1a", 0.8692, 0.9836, 0.7971], ["Si", "1a", 0.8729, 0.8577, 0.1716], ["Si", "1a", 0.8732, 0.4874, 0.2966], ["Si", "1a", 0.874, 0.608, 0.9261], ["Si", "1a", 0.878, 0.1089, 0.4239], ["Si", "1a", 0.9922, 0.7503, 0.7564], ["Si", "1a", 0.9958, 0.4991, 0.4983], ["Si", "1a", 0.9956, 0.1209, 0.6269]], "relaxed_in": "r²SCAN", "starting_structure": "a calculated one from the Open Quantum Materials Database"}, "ground_state": {"method": "r²SCAN", "program": "our DFT code", "energy_above_hull_meV_per_atom": 7, "magnetic_order": "none"}, "notes_on_the_results": {"notes": ["The supercell has 64 atoms, and its images lie 10.3 Å apart. In that cell, at one mean-value k-point, away from Γ, VASP relaxed two starting distortions with PBEsol, in which none bound the electron, and then the likeliest of them with r²SCAN. In r²SCAN, at that k-point, the undistorted cell's lowest empty orbital is 55% on Si and 45% on Ge, counting only what lies within spheres about the atoms, which would miss much of it if it is s-like.", "No self-trapped electron was found. From the likeliest starting structure it spread too far to count as localised in both functionals, even when the forces that it exerts on the atoms were artificially increased. So the trapping energy is given as 0. A large polaron, wider than the cell, isn't ruled out.", "The remaining notes are on the crystal's structure and ground state.", "At its size, the gap in r²SCAN is typically 20 to 40% too narrow, by our tests, and can be under half the real one."]}, "run_times": {"this_property": ["Our DFT code, r²SCAN single point (32 atoms, 18 k-points): 14 s on 16 vCPUs (AMD EPYC).", "Our DFT code, r²SCAN DFPT Γ-point phonons, permittivity and Born charges with their ground state (32 atoms, 40 k-points, 105-point k-mesh for the density and further k-points of its own for the field's response): 24 min on 16 vCPUs (AMD EPYC)."]}}